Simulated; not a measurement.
{"formula": "C14H11GdN2O11", "space_group": "P-1", "property": "altermagnetism and spin splitting", "method": {"name": "r²SCAN+rVV10", "program": "dft", "known_error": "Its classing of a given order agreed with a second analysis for all 137 antiferromagnets in our tests, so it is as sure as the calculated order and structure."}, "notes": ["These values belong to the calculated collinear order, which may well not be the real one, and another order would have others.", "The remaining notes are on the crystal's structure and ground state.", "The gap in r²SCAN+rVV10 is typically 20 to 30% too narrow, by our tests.", "r²SCAN+rVV10 can choose the wrong magnetic order, or give one to a crystal that really has none."], "caution": "The crystal's structure or ground state is in some doubt; see the notes after the results.", "values": {"is_altermagnet": false, "largest_spin_moment_within_a_sphere_μB": 6.9}, "structure": {"cell": {"a": 8.966, "b": 9.215, "c": 9.16, "alpha": 85.79, "beta": 90.29, "gamma": 85.33}, "sites": [["N", "2i", 0.123, 0.1668, 0.1643], ["N", "2i", 0.1362, 0.8778, 0.7256], ["H", "2i", 0.0175, 0.6623, 0.5309], ["H", "2i", 0.1318, 0.4013, 0.4108], ["H", "2i", 0.3063, 0.2451, 0.6777], ["H", "2i", 0.312, 0.5049, 0.5393], ["H", "2i", 0.3227, 0.6727, 0.0634], ["H", "2i", 0.3216, 0.585, 0.3331], ["H", "2i", 0.4016, 0.386, 0.4454], ["H", "2i", 0.4173, 0.6467, 0.9272], ["H", "2i", 0.438, 0.0229, 0.5818], ["H", "2i", 0.4598, 0.883, 0.183], ["H", "2i", 0.4918, 0.1443, 0.1], ["Gd", "2i", 0.0911, 0.6294, 0.8528], ["C", "2i", 0.0577, 0.2676, 0.8263], ["C", "2i", 0.0551, 0.999, 0.7598], ["C", "2i", 0.1027, 0.0278, 0.206], ["C", "2i", 0.1198, 0.1336, 0.755], ["C", "2i", 0.221, 0.7782, 0.3031], ["C", "2i", 0.2265, 0.9235, 0.2222], ["C", "2i", 0.259, 0.2076, 0.1325], ["C", "2i", 0.2581, 0.1408, 0.6878], ["C", "2i", 0.2714, 0.3687, 0.0988], ["C", "2i", 0.2709, 0.8854, 0.6662], ["C", "2i", 0.3323, 0.0175, 0.6367], ["C", "2i", 0.3516, 0.7425, 0.6306], ["C", "2i", 0.3656, 0.9644, 0.1764], ["C", "2i", 0.3838, 0.1083, 0.131], ["O", "2i", 0.0345, 0.3708, 0.3817], ["O", "2i", 0.0406, 0.7478, 0.0776], ["O", "2i", 0.1153, 0.3841, 0.7881], ["O", "2i", 0.1347, 0.7587, 0.404], ["O", "2i", 0.1472, 0.4477, 0.0758], ["O", "2i", 0.2928, 0.6269, 0.6768], ["O", "2i", 0.3129, 0.459, 0.4451], ["O", "2i", 0.3229, 0.6788, 0.2632], ["O", "2i", 0.3225, 0.696, 0.9579], ["O", "2i", 0.3965, 0.4152, 0.0968], ["O", "2i", 0.4678, 0.7486, 0.5574]], "relaxed_in": "r²SCAN+rVV10", "starting_structure": "a measured one from the Crystallography Open Database"}, "ground_state": {"method": "r²SCAN+rVV10", "program": "dft", "energy_above_hull_meV_per_atom": 159, "magnetic_order": "antiferromagnetic", "kind_of_order_is_decided_in_this_method": false}, "notes_on_the_results": {"notes": ["In the calculated order, spins are opposed in all of the Gd–Gd pairs at 3.92 Å. The real crystal's pattern can be another.", "It isn't an altermagnet, since an inversion takes one spin's atoms to the other's, which makes the two spins' bands the same at every k-point. None of the orders that were searched is one.", "The remaining notes are on the crystal's structure and ground state.", "The crystal's relaxation moved far from the starting structure.", "Its volume ends 6% smaller than in the measured structure from which it began. The calculation leaves out thermal and zero-point expansion.", "The magnetic order is undecided, since the lowest states are too close to rank with confidence."]}}